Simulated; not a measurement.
{"formula": "Hf2FeCo", "space_group": "Fm-3m", "property": "Bader charges", "method": {"name": "r²SCAN, with Bader's analysis of the density", "program": "our DFT code", "known_error": "In our tests on over 100 crystals, our DFT code's and VASP's mean charges of an element differed by 0.01 e in the median, and by about 0.3 e at most, in perchlorates, where our DFT code's match a calculation with all the electrons."}, "notes": ["A Bader charge is not an oxidation state: in a salt it's usually smaller, and in an alloy it also counts how the atoms share the space.", "Our own script averages the atoms' charges, and gives any maximum of the density on a bond between two like atoms of a non-metal or metalloid to those atoms.", "Electrons between the atoms, as in an electride, count as an atom's unless the density has a maximum there.", "The values leave out spin–orbit coupling.", "The remaining notes are on the crystal's structure and ground state.", "r²SCAN puts the magnetic metals Cr, Fe and Co too low in energy beside many of their compounds, so one that has been made can seem unstable, most of all where that element is among its competing phases.", "r²SCAN can give a metal moments that are too large, or that the real one lacks, and can choose the wrong order."], "values": {"mean_charges_e": {"Hf": 1.33, "Fe": -1.34, "Co": -1.31}, "mean_basin_volumes_Å3": {"Hf": 14.0, "Fe": 17.5, "Co": 17.2}}, "structure": {"cell": {"a": 6.307}, "sites": [["Hf", "8c", 0.25, 0.25, 0.25], ["Fe", "4a", 0, 0, 0], ["Co", "4b", 0.5, 0.5, 0.5]], "relaxed_in": "r²SCAN", "starting_structure": "a calculated one from the Alexandria database"}, "ground_state": {"method": "r²SCAN", "program": "our DFT code", "energy_above_hull_meV_per_atom": 24, "magnetic_order": "ferromagnetic"}, "run_times": {"this_property": ["Our DFT code, r²SCAN single point with Bader charges (4 atoms, 15×15×15 k-mesh, spin-polarised): 43 s on 4 vCPUs (AMD EPYC)."]}}